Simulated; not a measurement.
{"formula": "YPdPt2", "space_group": "P4/mmm", "property": "surface energy and work function", "of": {"face": "(1 0 0)", "terminations": ["YPt, with PdPt at 2.03 Å beneath it as cut", "PdPt, with YPt at 2.03 Å beneath it as cut"]}, "method": {"name": "r²SCAN on a slab", "program": "dft", "known_error": "In our r²SCAN tests, work functions were 0.2 eV too low on average and up to 0.7 (37 faces of 16 crystals), and five elements' mean surface energies within 21% of measurement; compounds' are untested."}, "notes": ["The surface stress is rough: in our test on one face of a metal, it went from 0.8 to 1.9 N/m with the mesh and the thickness.", "The cut breaks 11.8 Pd–Pt (2.91 Å), 11.8 Pt–Pt (2.87 Å), 11.8 Y–Pd (2.87 Å) and 11.8 Y–Pt (2.91 Å) bonds per nm², for the two new faces together.", "The slab's two sides differ, so its energy and stress are their means, and any pair of numbers is in the order of the terminations.", "The slab is bare and stoichiometric. A learned potential (PET-OMat) chose its cut and starting positions, from which r²SCAN relaxed it, with its middle held. A reconstruction may have been missed, and no other thickness was tried.", "The values leave out spin–orbit coupling."], "structure": {"cell": {"a": 4.066, "c": 4.159}, "sites": [["Y", "1a", 0, 0, 0], ["Pd", "1c", 0.5, 0.5, 0], ["Pt", "2e", 0, 0.5, 0.5]], "relaxed_in": "r²SCAN", "starting_structure": "a calculated one from the Alexandria database", "slab": {"atoms": 16, "thickness_A": 16.3, "surface_cell": {"a": 4.07, "b": 4.16, "gamma": 90.0}}}, "values": {"mean_surface_energy_J_per_m2": 1.79, "work_function_eV": [3.83, 4.99], "mean_tensile_surface_stress_averaged_over_directions_N_per_m": 1.9, "outer_atoms_move_out_from_slab_middle_A": [{"Y": 0.09, "Pt": -0.15}, {"Pd": -0.01, "Pt": -0.12}]}, "ground_state": {"method": "r²SCAN", "program": "dft", "energy_above_hull_meV_per_atom": 0, "magnetic_order": "none"}, "notes_on_the_results": {"notes": ["Another cut of this face gives 1.87 J/m²."]}, "run_times": {"this_property": ["The learned potential PET-OMat, first guess at the structure, which DFT may not use (4 atoms): 8 s on 4 vCPUs (AMD EPYC).", "The learned potential PET-OMat, screening and relaxations of candidate slabs, 3 runs (at most 112 atoms): from 22 s (1 face) to 61 s (13 faces) on 16 vCPUs (Intel Xeon), summing to 1.9 min.", "r²SCAN relaxation in a fixed cell, 5 runs (cell with vacuum): from 17 s (16 atoms, 81 k-points, 4 steps) to 40 s (32 atoms, 49 k-points, 4 steps) on 16 vCPUs (AMD EPYC), summing to 2.2 min.", "r²SCAN single point, 6 runs: from 12 s (8 atoms, 1,600 k-points) to 46 s (32 atoms, 100 k-points, cell with vacuum) on 16 vCPUs (AMD EPYC), summing to 2.9 min.", "r²SCAN single point, 4 runs: from 9 s (4 atoms, 3,136 k-points) to 63 s (4 atoms, 2,800 k-points) on 4 vCPUs (AMD EPYC), summing to 2.1 min.", "Together these used 2.0 vCPU-hours.", "These runs were for 5 cuts of its faces together."]}}